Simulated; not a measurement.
{"formula": "C22H16N2", "space_group": "P-1", "property": "refractive index and optical absorption", "method": {"name": "r²SCAN+rVV10 by independent particles, moved to HSE06's gap, without excitons, local fields, phonons or spin–orbit coupling", "program": "dft", "known_error": "In our tests on three crystals of molecules or rare-gas atoms the refractive index was 6 to 9% too high, partly because their relaxed cells are denser than the measured ones."}, "notes": ["Local fields, which are strong in a molecule or a molecular ion, would lower the index most along its bonds, and can halve the birefringence.", "The onsets rest on HSE06's gap, which is too narrow in such crystals, and leave out excitons, which lower a real edge and so take back much of that error, or reverse it. In our two tests, that gap lay 0.3 and 0.4 eV above the measured edge of absorption.", "Coordinates of k are in the reciprocal axes of the conventional cell.", "The remaining notes are on the crystal's structure and ground state.", "In a crystal of molecules, the gap in r²SCAN+rVV10 was typically 35 to 45% narrower than by G₀W₀ in our tests."], "structure": {"cell": {"a": 5.986, "b": 8.088, "c": 9.213, "alpha": 95.41, "beta": 108.49, "gamma": 107.43}, "sites": [["C", "2i", 0.0046, 0.0476, 0.4443], ["C", "2i", 0.0649, 0.7143, 0.693], ["C", "2i", 0.1186, 0.8232, 0.5901], ["C", "2i", 0.1284, 0.8884, 0.0634], ["C", "2i", 0.1349, 0.1676, 0.9868], ["C", "2i", 0.1809, 0.5899, 0.7245], ["C", "2i", 0.2609, 0.058, 0.0494], ["C", "2i", 0.2585, 0.7751, 0.1246], ["C", "2i", 0.2903, 0.7984, 0.5242], ["C", "2i", 0.37, 0.6787, 0.1767], ["C", "2i", 0.3975, 0.6718, 0.5639], ["H", "2i", 0.0685, 0.2749, 0.2534], ["H", "2i", 0.1117, 0.0305, 0.3719], ["H", "2i", 0.1376, 0.504, 0.8031], ["H", "2i", 0.2401, 0.2984, 0.9777], ["H", "2i", 0.3385, 0.8738, 0.4408], ["H", "2i", 0.4639, 0.1027, 0.0883], ["H", "2i", 0.4683, 0.5946, 0.2298], ["H", "2i", 0.5294, 0.6509, 0.5122], ["N", "2i", 0.3469, 0.5681, 0.6629]], "relaxed_in": "r²SCAN+rVV10", "starting_structure": "a measured one from the Crystallography Open Database"}, "values": {"refractive_index_at_long_wavelengths": 1.88, "electronic_permittivity": 3.65, "refractive_index_at_589_nm": 1.98, "refractive_index_at_589_nm_by_polarisation": {"at 51° from c": 1.57, "at 33° from a": 1.85, "at 28° from b": 2.52}, "birefringence_at_long_wavelengths": 0.762, "birefringence_at_589_nm": 0.955, "abbe_number": 11, "onset_of_direct_absorption_at_1_per_μm_eV": 3.42, "onset_above_band_gap_eV": 0.37, "onset_of_direct_absorption_at_10_per_μm_eV": 3.63, "direct_absorption_at_589_nm_per_μm": 0, "efficiency_of_an_ideal_solar_cell_0.5_μm_thick_by_direct_absorption_percent": 1.6}, "ground_state": {"method": "r²SCAN+rVV10", "program": "dft", "energy_above_hull_meV_per_atom": 296, "magnetic_order": "none"}, "notes_on_the_results": {"notes": ["Every transition is moved up by 0.71 eV, which makes the least direct gap 3.28 eV, as in HSE06. The band gap in HSE06 is 3.05 eV, and without phonons nothing is absorbed between the two.", "The transition across r²SCAN+rVV10's least direct gap, at the zone-boundary point k = (0, 0, 0.5), is weak: its Kane energy 2|p|²/m is 0.02 eV, as a mean over polarisations. The first transition at that point whose mean Kane energy is 1 eV or more lies 0.35 eV higher.", "Some polarisation reaches 1 per μm at 3.37 eV, and at 4.07 eV all of them do, a spread of 0.70 eV. The first polarisation lies at 19° from b and the last at 53° from c, 67° apart.", "Up to 10 eV, the mean ε₂, smoothed by 0.1 eV, has 5 peaks, of which the lowest in energy and the most prominent are 6.2 at 3.8 eV, 6.8 at 4.2 eV, 3.7 at 6.2 eV and 3.1 at 7.9 eV.", "The mean indices, the absorption, its onsets and the efficiency are from n and k averaged over the three principal polarisations, whose permittivities are the eigenvalues of the complex tensor. The electronic permittivity is the mean of those eigenvalues in the static limit, and so needn't be the mean index squared.", "Sunlight (AM1.5G) offers 1.6 mA/cm² above the band gap of 3.05 eV, of which a film 500 nm thick on a mirror, with no reflection at its front, absorbs 0.6 by direct transitions. With only the radiative loss of a perfect absorber with that gap, a film's efficiency would be 1.6%.", "The remaining notes are on the crystal's structure and ground state.", "Its volume ends 6% smaller than in the measured structure from which it began. The calculation leaves out thermal and zero-point expansion."]}, "run_times": {"this_property": ["HSE06 single point with band energies (40 atoms, 24 k-points, bands at 4 k-points): 37 s on 16 vCPUs (Intel Xeon).", "r²SCAN+rVV10 single point with independent-particle optics (40 atoms, 60 k-points, 154 bands, k·p interpolation between the k-points): 26 s on 16 vCPUs (AMD EPYC).", "r²SCAN+rVV10 single point with independent-particle optics (40 atoms, 60 k-points, 1 k-point for the optics, 57 empty bands): 17 s on 16 vCPUs (AMD EPYC).", "Together these used 21 vCPU-minutes."]}}